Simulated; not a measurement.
{"molecule": "TiMeF3", "what": "The cross section and rate for the ionisation of trifluoro(methyl)titanium by electrons, with its polarisability, in the gas", "formula": "CH3F3Ti", "ligands": {"Me": "methyl"}, "about": "Each species is calculated as one molecule in vacuum, in its lowest form found. Molecules are chosen to fill series, and some have never been made.", "series": ["The ions of MMeF3, in the gas", "The ions of TiF3X, in the gas", "The ions of TiMe₄₋ₙFₙ, in the gas", "The ions of TiMeFₙ, in the gas"], "method": {"structure": "The lowest form found of the neutral, a singlet, from starts that the learned potential OrbMol-v2 proposed. It was relaxed in ωB97X-D3(BJ), in PySCF.", "cross_section": "The binary-encounter-Bethe (BEB) model of Kim and Rudd (Phys. Rev. A 50, 3954), a formula with no fitted constant, on the binding and kinetic energies of Hartree–Fock orbitals from PySCF 2.15.1. Those are in def2-TZVP. The level with the largest share (99%) of the orbital that ωB97X-D3(BJ)'s ion lacks is moved to ωB97M-V's vertical ionisation energy, as is any that lies above that, and the others keep Hartree–Fock's energies, which are often too deep. The rates depend strongly on those levels, so they're rougher than the peak. It's the total over all the ions that a collision gives, but leaves out excitation followed by autoionisation. Orbitals of like energies are listed together. Atoms beyond Ne have that basis uncontracted, and SBKJC core potentials, after Huo and Kim (Chem. Phys. Lett. 319, 576). Ionisation from those cores is left out.", "on_G₀W₀'s_levels": "The same sum, on ωB97X-D3(BJ)'s orbitals in that basis, with their binding energies from PySCF's G₀W₀ (density-fitted, by analytic continuation), and with no level moved. Each estimates a band of the photoelectron spectrum, without spin–orbit coupling, though beyond about 20 eV a real band often breaks up into satellites. Levels that DFT puts deeper than 40 eV only keep DFT's energies, and are marked so. A level's make-up is Löwdin's, in the free atoms' orbitals.", "dipole_and_polarisability": "ωB97M-V without its VV10 term, in PySCF, with all electrons in x2c-TZVPPall and diffuse functions. The polarisability is the electronic part alone, from the dipole in small static fields."}, "checks_against_measurements": ["On 1 measured peak cross section of a transition metal's compound, BEB on Hartree–Fock's levels is off by 0.30 Å² (2.0%), but that is too few to judge. BEB on G₀W₀'s levels is off by 9.7%.", "The rates, and the cross sections away from the peak, aren't checked.", "On 23 measured first photoelectron bands of transition metals' compounds (mostly closed shells), G₀W₀ is off by a mean of 0.25 eV (2.6%) and at most 0.7 eV, which passes the limit of 5% that was set beforehand. Their deeper levels aren't checked.", "On 16 measured polarisabilities (of hydrides, halides, three metallocenes and OsO4), ωB97M-V is off by a mean of 0.31 Å³ (3.6%), which passes the limit of 6% that was set beforehand, as do its trends. It had no case like this one, so this counts as unchecked."], "vertical_ionisation_energy_eV": {"ωB97M-V": 11.28, "PBE0-D3(BJ)": 11.14, "r²SCAN-D4": 10.91, "B2GP-PLYP-D3(BJ)": 11.15, "CCSD(T)": 11.25}, "Hartree–Fock_orbitals_[binding_eV,kinetic_eV,electrons]": [[12.4, 43.6, 2, "moved to the ionisation energy"], [15.9, 29.0, 4], [17.6, 82.4, 6], [18.1, 80.1, 6], [18.8, 84.0, 6], [25.9, 34.2, 2], [42.3, 107.8, 6], [54.5, 66.2, 6], [84.7, 37.6, 2], [305.7, 435.9, 2], [715.5, 1013.4, 6]], "BEB_cross_section_Å²": {"12 eV": 0.0582, "15 eV": 0.31, "20 eV": 1.33, "30 eV": 3.97, "50 eV": 6.68, "70 eV": 7.75, "100 eV": 8.19, "200 eV": 7.35, "500 eV": 4.78, "1000 eV": 3.03}, "its_peak": {"eV": 106, "Å²": 8.2}, "BEB_rate_coefficient_for_Maxwellian_electrons_m³_per_s": {"kT = 2 eV": {"value": 5.1e-17, "with_the_methods'_highest_and_lowest_ionisation_energies": [5.1e-17, 6.2e-17]}, "kT = 3 eV": {"value": 5.8e-16, "with_the_methods'_highest_and_lowest_ionisation_energies": [5.8e-16, 6.4e-16]}, "kT = 5 eV": {"value": 5.3e-15, "with_the_methods'_highest_and_lowest_ionisation_energies": [5.3e-15, 5.6e-15]}, "kT = 10 eV": {"value": 3.8e-14, "with_the_methods'_highest_and_lowest_ionisation_energies": [3.8e-14, 3.9e-14]}}, "on_G₀W₀'s_levels": {"G₀W₀_levels_[binding_eV,kinetic_eV,electrons,make-up]": [[11.3, 47.0, 2, "64% C 2p, 21% Ti 3d"], [14.7, 45.5, 4, "39% C 2p, 31% F 2p"], [15.0, 87.3, 2, "100% F 2p"], [15.4, 73.2, 4, "78% F 2p"], [15.5, 82.0, 2, "96% F 2p"], [15.9, 76.1, 4, "78% F 2p"], [16.3, 85.4, 6, "84% F 2p"], [22.7, 35.1, 2, "52% C 2s, 40% H 1s"], [36.2, 109.6, 6, "90% F 2s"], [46.8, 65.1, 6, "95% Ti 3p", "DFT's"], [71.9, 37.0, 2, "97% Ti 3s", "DFT's"], [279.6, 435.5, 2, "99% C 1s", "DFT's"], [673.9, 1012.9, 6, "100% F 1s", "DFT's"]], "BEB_cross_section_Å²": {"12 eV": 0.0545, "15 eV": 0.319, "20 eV": 2.06, "30 eV": 5.09, "50 eV": 8.08, "70 eV": 9.26, "100 eV": 9.69, "200 eV": 8.59, "500 eV": 5.53, "1000 eV": 3.49}, "its_peak": {"eV": 102, "Å²": 9.69}, "BEB_rate_coefficient_for_Maxwellian_electrons_m³_per_s": {"kT = 2 eV": 6.5e-17, "kT = 3 eV": 7.9e-16, "kT = 5 eV": 7.2e-15, "kT = 10 eV": 4.9e-14}, "agreement": "Its first level, at 11.29 eV, is within 1% of ωB97M-V's vertical ionisation energy. Its peak is 18% above that on Hartree–Fock's levels, and its rate at kT = 3 eV is 37% above theirs."}, "in_ωB97M-V": {"dipole_moment_D": 1.54, "mean_polarisability_Å³": 7.15}, "atoms_in_ωB97X-D3(BJ)_Å": "Ti 0.000 0.000 0.000; C 0.336 0.302 -1.983; H -0.614 0.525 -2.478; H 1.024 1.142 -2.108; H 0.774 -0.603 -2.414; F -0.706 1.489 0.602; F 1.569 -0.340 0.708; F -1.099 -1.364 0.099", "run_times": ["ωB97X-D3(BJ) relaxations of a neutral species, with its vibrations, and its single points in four functionals and with spin–orbit coupling, and its ions at that structure, its Hartree–Fock orbitals and its dipole in small fields, in PySCF (8 atoms): 634 s on 4 vCPUs (AMD EPYC).", "ωB97X-D3(BJ) single points of a neutral and its cation, with the neutral's Hartree–Fock orbitals and G0W0 levels, in PySCF (8 atoms): 44 s on 4 vCPUs (Intel Xeon)."]}